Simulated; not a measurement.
{"formula": "Sr2GdSbO6", "space_group": "P2_1/c", "property": "surface energy and band edges", "of": {"face": "(0 0 1)", "terminations": ["O, with 2 Sr at 0.14 Å beneath it as cut", "2 O, with GdSb at 0.36 Å beneath it as cut"]}, "method": {"name": "r²SCAN on a slab, with HSE06 for the band edges that are marked so", "program": "dft", "known_error": "Magnets with a gap are untested, and on ten faces of other crystals ionisation energies were on average 0.8 eV too low in r²SCAN and 0.4 eV off in HSE06, and up to 1.7 and 1.1 too low."}, "notes": ["The slab was started in the crystal's magnetic order, and no other was tried at the face.", "The band edges are the crystal's own, and leave out the face's states in the gap, which either side may hold.", "The moments are sizes, for each element's outermost atoms, however deep those lie. Each is within a sphere whose radius is about 0.4 of its atom's shortest bond, so a change in that bond at the face changes the value by that alone.", "The cut breaks 17.4 Sr–O (2.55 to 2.95 Å), 2.9 Gd–O (2.27 Å) and 2.9 Sb–O (1.99 Å) bonds per nm², for the two new faces together.", "The slab's two sides differ, so its energy and stress are their means, and any pair of numbers is in the order of the terminations.", "The slab's atoms weren't shaken in DFT, so any distortion that orders the orbitals at the face may have been missed. In our tests with a U on six faces whose ions have a choice of orbitals, shaking lowered two surface energies, by 12 and 23%.", "The slab is bare and stoichiometric. A learned potential (PET-OMat, with Tb for Gd) chose its cut and starting positions, from which r²SCAN relaxed it, with its middle held. A reconstruction may have been missed.", "The values leave out spin–orbit coupling.", "The remaining notes are on the crystal's structure and ground state.", "The gap in r²SCAN is typically 20 to 30% too narrow, by our tests.", "r²SCAN can choose the wrong magnetic order, or give one to a crystal that really has none."], "caution": "Some of these results are doubtful; see the notes after them.", "values": {"mean_surface_energy_J_per_m2": 1.18, "ionisation_energy_eV": [4.46, 5.68], "electron_affinity_eV": [-0.08, 1.15], "ionisation_energy_hse06_eV": [5.29, 6.45], "electron_affinity_hse06_eV": [-0.31, 0.84], "filled_surface_states_above_valence_top_eV": 0.42, "empty_surface_states_below_conduction_bottom_eV": 1.31, "mean_tensile_surface_stress_averaged_over_directions_N_per_m": 1.0, "outer_atoms_move_out_from_slab_middle_A": [{"O": -0.05}, {"O": {"least": -0.16, "greatest": -0.06}}], "moment_within_spheres_of_topmost_atoms_μB": [{"Gd": 6.81}, {"Gd": 6.82}], "their_moment_within_spheres_in_the_crystal_μB": [{"Gd": 6.84}, {"Gd": 6.84}]}, "structure": {"cell": {"a": 5.841, "b": 5.915, "c": 10.124, "beta": 124.95}, "sites": [["Sr", "4e", 0.2594, 0.0367, 0.7504], ["Gd", "2a", 0, 0, 0], ["Sb", "2d", 0.5, 0, 0.5], ["O", "4e", 0.1863, 0.0241, 0.2674], ["O", "4e", 0.27, 0.6962, 0.0414], ["O", "4e", 0.3525, 0.2275, 0.0449]], "relaxed_in": "r²SCAN", "starting_structure": "a calculated one from the Open Quantum Materials Database", "slab": {"atoms": 60, "thickness_A": 24.9, "surface_cell": {"a": 5.84, "b": 5.91, "gamma": 90.0}}}, "ground_state": {"method": "r²SCAN", "program": "dft", "energy_above_hull_meV_per_atom": 0, "magnetic_order": "antiferromagnetic", "kind_of_order_is_decided_in_this_method": false}, "notes_on_the_results": {"notes": ["The lowest of the face's empty states lies only 1.23 eV under the lower of the two vacuum levels. If it's on that side, it may reach well outside the face.", "The remaining notes are on the crystal's structure and ground state.", "Learned potentials relaxed some other structures of this formula and put them higher, and DFT didn't calculate them, so one may still be lower.", "The magnetic order is undecided, since the lowest states are too close to rank with confidence.", "The gap depends on the order: in r²SCAN and on the same k-points, another state, with a net moment of 7.0 μB per formula unit, has a gap that is 0.17 eV narrower."]}, "run_times": {"this_property": ["The learned potential PET-OMat, first guess at the structure, which DFT may not use (20 atoms): 8 s on 4 vCPUs (AMD EPYC).", "The learned potential PET-OMat, screening and relaxations of candidate slabs, 3 runs (at most 96 atoms): from 86 s (1 face) to 4.8 min (14 faces) on 16 vCPUs (AMD EPYC), summing to 7.8 min.", "r²SCAN single point, 13 runs (spin-polarised): from 12 s (20 atoms, 60 k-points) to 2.8 min (60 atoms, 12 k-points, cell with vacuum) on 16 vCPUs (Intel Xeon), summing to 17 min.", "r²SCAN relaxation in a fixed cell, 6 runs (spin-polarised, cell with vacuum): from 76 s (40 atoms, 6 k-points, 7 steps) to 2.7 min (60 atoms, 6 k-points, 8 steps) on 16 vCPUs, summing to 11 min.", "r²SCAN single point with band energies, 3 runs (60 atoms, spin-polarised, cell with vacuum): from 5.1 min (16 k-points, bands at 38 k-points) to 6.8 min (12 k-points, bands at 29 k-points) on 16 vCPUs (Intel Xeon), summing to 18 min.", "r²SCAN single point with band energies, 2 runs (20 atoms, 24 k-points, bands at 1 k-point, spin-polarised): 26 to 44 s each on 4 vCPUs (Intel Xeon).", "HSE06 single point with band energies (20 atoms, 24 k-points, bands at 4 k-points, spin-polarised): 86 s on 16 vCPUs (Intel Xeon).", "HSE06 single point, 3 runs (40 atoms, spin-polarised, cell with vacuum): from 2.3 min (6 k-points) to 2.4 min (9 k-points) on 16 vCPUs (Intel Xeon), summing to 7.1 min.", "Together these used 17 vCPU-hours.", "These runs were for 3 cuts of its faces together."]}}